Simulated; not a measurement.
{"formula": "Ag2NiRhF8", "space_group": "P2/m", "property": "band gap", "method": {"name": "HSE06, without phonons or spin–orbit coupling", "program": "dft", "known_error": "In our tests on 44 magnetic insulators of 3d metals, HSE06 missed the measured gap, mostly an edge of absorption, by 0.7 eV on average, and was usually too wide."}, "notes": ["Those differ slightly, which adds to the error of any difference between the runs, and can by itself fail a check.", "The least direct gap is taken within one spin.", "HSE06's band edges were sought on its k-mesh, at points where the ground state's bands lie at or near their edges, and where its own levels pointed to a narrower gap. So a place that symmetry doesn't fix is usually taken from those bands, and is only rough.", "HSE06 can hold up moments and open a false gap in a compound that is really a metal, as many with one d electron or a mixed valence are.", "Coordinates of k are in the reciprocal axes of the conventional cell.", "The remaining notes are on the crystal's structure and ground state.", "r²SCAN+U can choose the wrong magnetic order, or give one to a crystal that really has none."], "caution": "The crystal's structure or ground state is in some doubt; see the notes after the results.", "values": {"band_gap_eV": 0.2, "gap_type": "indirect, but nearly direct", "valence_top_at": "near k = (0.13, 0, 0.17)", "conduction_bottom_at": "zone-boundary point k = (0.5, 0, 0)", "least_direct_gap_eV": 0.22, "least_direct_gap_at": "near k = (0.29, 0, 0.21)", "sizes_of_the_largest_moments_within_atomic_spheres_μB": {"Ni": 1.72, "Ag": 0.3}}, "structure": {"cell": {"a": 5.046, "b": 6.337, "c": 5.2, "beta": 93.19}, "sites": [["Ag", "2i", 0, 0.2412, 0], ["Ni", "1g", 0.5, 0, 0.5], ["Rh", "1h", 0.5, 0.5, 0.5], ["F", "2m", 0.2605, 0, 0.1993], ["F", "2n", 0.25, 0.5, 0.1967], ["F", "4o", 0.3049, 0.2586, 0.6419]], "relaxed_in": "r²SCAN+U (U = 2.4 eV on Ni)", "starting_structure": "a calculated one from the Alexandria database"}, "ground_state": {"method": "r²SCAN+U", "program": "dft", "energy_above_hull_meV_per_atom": 40, "band_gap_eV": 0.0, "magnetic_order": "ferromagnetic", "kind_of_order_is_decided_in_this_method": false}, "notes_on_the_results": {"notes": ["Both edges belong to the majority spin.", "The remaining notes are on the crystal's structure and ground state.", "The magnetic order is undecided, since the lowest states are too close to rank with confidence.", "The crystal comes out as a metal with its U, which suits insulators: a U favours moments, and an order of charges or orbitals that would open a gap can be missed."]}, "run_times": {"this_property": ["HSE06 single point with band energies, 2 runs (12 atoms, 112 k-points, spin-polarised): 68 s (bands at 14 k-points) and 82 s (bands at 9 k-points) on 16 vCPUs (AMD EPYC).", "PBEsol+U single point, 2 runs (12 atoms, 16 k-points, spin-polarised): 9 to 10 s each on 4 vCPUs (AMD EPYC).", "PBEsol+U search for the lowest filling of the orbitals (12 atoms, 16 k-points, spin-polarised, light settings): 22 s on 4 vCPUs (AMD EPYC).", "HSE06 single point with band energies (12 atoms, 112 k-points, bands at 14 k-points, spin-polarised): 8.9 min on 16 vCPUs (AMD EPYC).", "Together these used 3.1 vCPU-hours."]}}